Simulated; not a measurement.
{"film": "amorphous In₂O₃", "defect": "an oxygen vacancy", "method": "Plane-wave PAW DFT in VASP 6.6.1, with the potentials In_d, Ga_d_GW, Zn, O and H, at 450 eV, in a periodic amorphous cell of about 72 metal atoms, made self-consistent at the one k-point (¼, ¼, ¼). Each run begins with a rough one in PBEsol, which in a charged cell gives a BRMIX warning, as it starts from neutral atoms. Every run is a single point at a structure that r²SCAN relaxed in our DFT code, in a cell that a learned potential had quenched. A defect's structure is a minimum from a search about one site. It needn't be the lowest there, nor its charge the stable one. The cell has one defect for about 100 O, and a uniform background cancels any charge. Its O are matched to the perfect film's by the least movement, which also names any vacant site, and a distance from the defect is from the nearest of that site and its H. r²SCAN and LAK are meta-GGAs, and HSE06 is a screened hybrid. A quadrupole coupling, as NMR sees it, is C_Q = eQV_zz/h, where V_zz is the largest principal value in size of the electric field gradient at the nucleus, with the atoms at rest and no spin. η is that tensor's asymmetry, from 0 to 1, and near 1 the sign of C_Q means little. Q is 2.85783 for ²H, −25.58 for ¹⁷O, 772 for ¹¹⁵In, 107 for ⁷¹Ga and 122 for ⁶⁷Zn, in mb (Pyykkö, Mol. Phys. 116, 1328, 2018), the last good to 8%. The cores are frozen, so their polarisation is left out. The atoms described are any H, any hydroxyl's O, the nearest metal to any H on metal and, where electrons are trapped, the nearby metal or pair of metals whose spheres gain most s electrons in r²SCAN. Beside an H, those must also match the metals that hold the electrons in our DFT code. If that leaves no O or no metal, the most changed one is added, which is that within 4 Å whose 1s level the defect moves most, up or down. In, Ga and Zn count as bonded to O within 2.65, 2.35 and 2.5 Å, and to H within 2.45, 2.2 and 2.25, and H to O within 1.3. Sites with no such form, which can be most of them, give no value. Two sites that lead to one form count once, and a quantity is over those that have it in all its methods.", "film's_making": "The film is modelled by 7 cubic, periodic and stoichiometric cells of 180 atoms, with no surface and no hydrogen of their own. A learned potential cooled each from a melt, at 30 K/ps from 1,900 to 700 K, at no pressure. Most compositions were cooled more slowly, but those like this one then tend to crystallise. 5 more of this film's cells were dropped for beginning to crystallise. r²SCAN relaxed the cells to zero pressure, though a cube keeps a shear stress of about 1 GPa, and aged them: it put a vacancy (neutral, and +2) or a proton at each O, or a hydride beside each metal atom, relaxed, undid that and relaxed again, and kept any form that was over 0.04 eV lower with no O–O or metal–metal bond. A wider search can still find lower ones. A sputtered or ALD film isn't made so, and its structure may differ.", "known_errors": "Against PySCF's r²SCAN with all electrons in 11 small molecules, the gradients at In, Ga and Zn were on average 10 to 12% too small with the usual potentials, and 2 to 4% with semicore ones, which free the next s and p shells. With either they were about 4% too small at O, and 3% too large at H. In four cells of amorphous InGaZnO₄, semicore potentials raised In's by 10%, Ga's by 9% and Zn's by 4%. No value here is corrected for that. In five defects' cells with the usual potentials, a cutoff of 600 eV or four k-points moved an element's in r²SCAN by under 1% on average. No larger cell was tried, and no second code has repeated a film.", "lab_check": "Against seven measured couplings of Zn, Ga and O in crystalline oxides and hydroxides, r²SCAN's median miss was 20%, which misses our bar of 15%, LAK's 20% and HSE06's 18%. r²SCAN's were 20 to 26% too small at three Ga, 43% at the one Zn, and up to 17% too large at three O. With semicore potentials, which we tried afterwards, its median miss was 18%. We found none at In or H, or in a film.", "summary_of": "Quadrupole couplings", "density_g/cm³": 6.77, "cells": 7, "the size of ¹¹⁵In's C_Q at a metal with a share of the trapped electrons at charge 0, in MHz": {"values": 36, "how_many_of_those_are_of_a_form_that": {"is shallow in r²SCAN, and may ionise in a larger cell": 24, "relaxes to another structure in HSE06": 8, "leaves a lasting rearrangement of the film": 5}, "mean": {"r²SCAN": 207, "LAK": 210, "HSE06": 219}, "standard_deviation": {"r²SCAN": 78, "LAK": 82, "HSE06": 84}, "least": {"r²SCAN": 69, "LAK": 78, "HSE06": 74}, "most": {"r²SCAN": 446, "LAK": 456, "HSE06": 476}, "mean_by_the_atom's_neighbours,_or_for_a_hydroxyl's_H_by_its_O's": {"3 O (5 values)": {"r²SCAN": 252, "LAK": 262, "HSE06": 269}, "4 O (21 values)": {"r²SCAN": 214, "LAK": 218, "HSE06": 228}, "5 O (10 values)": {"r²SCAN": 169, "LAK": 168, "HSE06": 176}}}, "the size of ¹¹⁵In's C_Q at the most changed metal within 4 Å at charge +2, in MHz": {"values": 29, "how_many_of_those_are_of_a_form_that": {"leaves a lasting rearrangement of the film": 10, "relaxes to another structure in HSE06": 1, "lies over another that a wider search found at its site": 2}, "mean": {"r²SCAN": 258, "LAK": 254, "HSE06": 273}, "standard_deviation": {"r²SCAN": 74, "LAK": 73, "HSE06": 78}, "least": {"r²SCAN": 108, "LAK": 107, "HSE06": 113}, "most": {"r²SCAN": 382}, "mean_by_the_atom's_neighbours,_or_for_a_hydroxyl's_H_by_its_O's": {"4 O (6 values)": {"r²SCAN": 274, "LAK": 269, "HSE06": 290}, "5 O (21 values)": {"r²SCAN": 264, "LAK": 261, "HSE06": 280}}}, "the size of ¹⁷O's C_Q at the most changed O within 4 Å at charge +2, in MHz": {"values": 29, "how_many_of_those_are_of_a_form_that": {"leaves a lasting rearrangement of the film": 10, "relaxes to another structure in HSE06": 1, "lies over another that a wider search found at its site": 2}, "mean": {"r²SCAN": 3.81, "LAK": 3.53, "HSE06": 4.02}, "standard_deviation": {"r²SCAN": 1.64, "LAK": 1.5, "HSE06": 1.71}, "least": {"r²SCAN": 0.67, "LAK": 0.52, "HSE06": 0.81}, "most": {"r²SCAN": 6.53, "LAK": 6.02, "HSE06": 6.81}, "mean_by_the_atom's_neighbours,_or_for_a_hydroxyl's_H_by_its_O's": {"In3 (17 values)": {"r²SCAN": 4.81, "LAK": 4.42, "HSE06": 5.09}, "In4 (11 values)": {"r²SCAN": 2.4, "LAK": 2.27, "HSE06": 2.53}}}, "the size of ¹⁷O's C_Q at the most changed O within 4 Å at charge 0, in MHz": {"values": 21, "how_many_of_those_are_of_a_form_that": {"is shallow in r²SCAN, and may ionise in a larger cell": 15, "relaxes to another structure in HSE06": 5, "leaves a lasting rearrangement of the film": 4}, "mean": {"r²SCAN": 3.49, "LAK": 3.23, "HSE06": 3.69}, "standard_deviation": {"r²SCAN": 1.37, "LAK": 1.27, "HSE06": 1.42}, "mean_by_the_atom's_neighbours,_or_for_a_hydroxyl's_H_by_its_O's": {"In3 (8 values)": {"r²SCAN": 4.83, "LAK": 4.48, "HSE06": 5.09}, "In4 (13 values)": {"r²SCAN": 2.66, "LAK": 2.46, "HSE06": 2.82}}}}